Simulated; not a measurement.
{"formula": "K6Si2O7", "space_group": "P2_1/c", "property": "band gap under pressure", "method": {"name": "r²SCAN, from cells of slightly less and more volume with the shape and atoms relaxed, at 0 K", "program": "dft", "known_error": "In our tests of r²SCAN on nine mostly stiff crystals without moments, the gap's dE/d ln V was on average 1.0 eV from the measured one and its dE/dP 7 meV per GPa, though a soft crystal's error per GPa can be many times that."}, "notes": ["The remaining notes are on the crystal's structure and ground state.", "The gap in r²SCAN is typically 20 to 30% too narrow, by our tests."], "structure": {"cell": {"a": 6.436, "b": 8.87, "c": 10.855, "beta": 124.88}, "sites": [["K", "4e", 0.1028, 0.2179, 0.2224], ["K", "4e", 0.2931, 0.5262, 0.0454], ["K", "4e", 0.4708, 0.149, 0.0857], ["Si", "4e", 0.174, 0.636, 0.6263], ["O", "2a", 0, 0, 0], ["O", "4e", 0.0054, 0.2147, 0.4346], ["O", "4e", 0.2391, 0.5818, 0.7878], ["O", "4e", 0.4279, 0.6589, 0.6287]], "relaxed_in": "r²SCAN", "starting_structure": "a measured one from the Crystallography Open Database"}, "values": {"gap_slope_with_pressure_meV_per_GPa": 124, "gap_slope_with_log_volume_eV": -5.64, "least_direct_gap_slope_with_log_volume_eV": -5.64, "hydrostatic_bulk_modulus_GPa": 45.5}, "ground_state": {"method": "r²SCAN", "program": "dft", "energy_above_hull_meV_per_atom": 0, "band_gap_eV": 4.26, "magnetic_order": "none"}, "notes_on_the_results": {"notes": ["With 2% less and more volume (steps of 0.02 in ln V), and the shape and atoms relaxed, the pressure changes by +0.96 and −0.87 GPa, which is a bulk modulus of 45.5 GPa. Each 1% of volume changes a by 0.35%, b by 0.23% and c by 0.41%, and the angles too.", "The r²SCAN gap changes by +113 meV when squeezed and by −112 meV when stretched, so dE/d ln V is −5.64 eV and dE/dP is 123.9 meV per GPa.", "The gap stays direct, so the least direct gap has nearly the same slope."]}, "run_times": {"this_property": ["r²SCAN relaxation in a fixed cell, 9 runs (30 atoms, 72 k-points): from 13 s (1 step) to 37 s (5 steps) on 16 vCPUs (AMD EPYC), summing to 3.8 min.", "r²SCAN single point with band energies, 3 runs (30 atoms, 24 k-points, bands at 28 k-points): 12 to 14 s each on 16 vCPUs (AMD EPYC), summing to 38 s.", "Together these used 70 vCPU-minutes."]}}